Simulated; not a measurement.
{"property": "capture of carriers at a defect's level", "host": "wurtzite AlN", "formula": "AlN", "space_group": "P6_3mc", "defect": "vanadium (V, which isn't a vacancy) on a site of Al", "symbol": "V_Al", "level": "(+2/+1)", "series": ["Capture at the levels of V_Al in wurtzite AlN", "Capture at the (+2/+1) level of V_Al in wurtzite AlN, alone and with a neighbouring defect", "Capture at the (+2/+1) level of defects on a site of Al in wurtzite AlN", "Capture at the (+2/+1) level of V on a cation's site, in several hosts"], "method": "Every value is calculated by DFT, and not measured, in our plane-wave PAW DFT code. Each is under its method's name: the screened hybrid HSE06; DD-r²SCAN, which is r²SCAN with a share of 1/ε∞ = 0.236 of unscreened exact exchange; the middle-range hybrid HISS; or plain r²SCAN, whose gap is too narrow. The cell has 160 sites, on r²SCAN's lattice, with one mean-value k-point and smooth cutoffs centred on 480 eV (HSE06 and HISS) and 510 eV (DD-r²SCAN and r²SCAN). Each charge's start came from a search of many sites, shapes and spins in r²SCAN and HSE06. HSE06 relaxed those starts. To find two states that a downhill path joins, one charge's structure is then given the other charge and relaxed. Each method relaxed both states at those spins, and followed each along the line through the minima, with closed shells kept unpolarised. Lower electronic states were searched for at both minima's structures, and not at the other points. The points take a looser SCF tolerance than the default, which moved a test's energy by under 0.2 meV. Where the carrier leaves its orbital on the defect, the difference of the two curves is extended as a straight line. Levels have Kumagai and Oba's correction (Phys. Rev. B 89, 195205), and count from that method's own band edges. The ions beyond the cell are added, as a second vibration that a point charge displaces, to the relaxation energies, Huang–Rhys factors, light, barriers and cross-sections. Cross-sections follow Alkauskas, Yan and Van de Walle (Phys. Rev. B 90, 075202), on each method's anharmonic curves. All take HSE06's electron–phonon coupling with the bands within 26 meV of the edge, uncorrected for the cell's charge, and a point charge's Sommerfeld factor at HSE06's harmonic mean mass. That analysis is by our own code. There is no spin–orbit coupling, dispersion term, vibrational entropy or narrowing of the gap by vibrations.", "lab_check": {"result": "This kind missed most of the marks that were set before it was compared with measurements. Only its levels passed. The figures are HSE06's, mostly for Si, Ge and GaN, and no gate oxide or silicon nitride was checked.", "levels": "Passed in HSE06 and DD-r²SCAN, and missed in the other two. 55 of 57 were found, and missed by 0.13 eV on average (10% of the gap), and by up to 0.67. DD-r²SCAN's missed by 0.13, HISS's by 0.18 and r²SCAN's by 0.28. Differences within a host missed by 0.14 eV, which is 90% of their mean size, though those over 0.2 eV had the right sign in 93% of pairs. The only three in oxides (Ga₂O₃ and ZnO) were all about 0.4 eV too shallow (34 to 71% of their depth). HSE06's gaps of GaN and AlN are 8% too narrow, and the other hybrids' 5 to 16% too wide. Oxides' gaps may be further off.", "relaxation_energies": "Missed. 20 were too large by 0.17 eV on average (53% of the measured mean), as an offset and not a factor, and the other hybrids' were larger still. In GaN about 0.07 eV of that comes from how the measured ones are defined. Changes within a host were good to 28%, and those over 0.1 eV had the right sign in 96% of pairs. Ten phonon energies were 37% too low, largely as they leave out the ions beyond the cell.", "light": "Missed. All 16 energies were too low, by 0.45 eV on average (17%; DD-r²SCAN's missed by 12% and HISS's by 11%) and by up to 1.3 in ZnO, though changes over 0.2 eV within a host all had the right sign. Ten widths in GaN were within 11% on average, but their order was unreliable.", "cross_sections": "Missed badly. 30 of 44 got a value. The 16 that release under three times their relaxation energy were off by a median factor of 10, and by up to 10⁵. The other 14 were off by a median factor of about 6,000, and by up to 10¹⁰ or more, nearly all too low, as were all 7 at attractive centres.", "barriers": "Missed. The cross-sections' own had a value for only 11, which missed by 0.02 eV on average, or as much as their size. Of the 16 classical barriers on the curves, 8 were under 0.1 eV, and the rest were 0.12 to 2.3 eV. So a high barrier or a small cross-section here doesn't show that the real capture is slow."}, "known_error": "A random sample, of 69 levels of 25 defects, was repeated in HSE06 in a cell about twice as large, at one k-point. In gaps over 2 eV the levels moved by 0.3% of the gap on average, the relaxation energies by 1.5% of their mean and the barriers by 5% of theirs. In narrower gaps those were 1.3%, 7% and 27%, the last mostly in a few cases. Cross-sections typically moved under twofold, but at worst by over 10⁵ (in Ge). By the later, fuller set of those repeats, about one in nine distances between the minima, and one in seven Huang–Rhys factors, moved by 10% or more. Searching 26 crossings in all coordinates changed their barriers by about 20% of their mean, and lowered 5 by over 0.1 eV. In a small cell, VASP's HSE06 repeated 172 sums of the two relaxation energies to 0.3% of their mean in the wider gaps, and to 0.5% in the narrower. In one more it ended in another electronic state, and was 55% higher. A barrier that rests on an extended curve is rough. Searching 47 defects again, with three times the random moves, found a state that was over 0.1 eV lower at 5 of their 154 stable charges (3%), all in oxides.", "definitions": "Q is the mass-weighted distance along the straight line from the higher charge's minimum (x = 0) to the lower's (x = 1). A charge's relaxation energy is its energy at the other's structure above its own minimum. Its phonon energy is from the cell's curvature along Q about that minimum, and its Huang–Rhys factor counts the phonons in its relaxation. A barrier on the curves is the least classical energy at which the two states meet, with the carrier at its band's edge. Tunnelling or a crossing off the line can make a real activation energy far lower, and a repulsive centre's field adds to it. Marcus's is (released − λ)²/4λ, for the mean relaxation energy λ, where the two are within twofold. A capture is inverted if it releases more than the final charge's relaxation energy. Light's energies are vertical ones, between the level and that band's edge. They're given where they lie in the gap and both charges keep the carrier on the defect, and don't show that it glows. A width is at half height, for a Gaussian. It takes one vibration along the line for all those in the cell, and so is narrower than they would give wherever soft and stiff ones both take part. A cross-section is for direct capture by many phonons alone, into one final structure, and is the coefficient over √(3kT/m), with the density-of-states mass. It leaves out capture through excited or hydrogen-like states, other vibrations, Auger capture and light, so a real one can be far larger. The carrier is taken to be in its band, though many oxides trap holes by themselves. A host's atom between the sites, with an empty site beside it, has sometimes just swung aside by about 1 Å, with its bonds whole. A small v is a vacancy.", "band_gap_eV": {"HSE06": 5.59, "DD-r²SCAN": 6.65, "HISS": 6.62, "r²SCAN": 4.91}, "level_above_valence_band_eV": {"HSE06": 1.34, "DD-r²SCAN": 1.64, "HISS": 1.36, "r²SCAN": 1.17}, "distance_between_the_minima_u½Å": {"HSE06": 0.86, "DD-r²SCAN": 0.88, "HISS": 0.9, "r²SCAN": 0.83}, "longest_move_of_an_atom_Å": {"HSE06": 0.08, "DD-r²SCAN": 0.08, "HISS": 0.08, "r²SCAN": 0.07}, "part_of_each_relaxation_energy_from_ions_beyond_the_cell_eV": 0.2, "states": [{"charge": 2, "net_spin_μB": 0, "structure_in_HSE06": "One V lies on a 4-fold site of Al, with 4 N at 1.81 Å.", "relaxation_energy_eV": {"HSE06": 0.78, "DD-r²SCAN": 0.82, "HISS": 0.87, "r²SCAN": 0.7}, "phonon_energy_meV": {"HSE06": 83, "DD-r²SCAN": 84, "HISS": 86, "r²SCAN": 81}, "Huang_Rhys_factor": {"HSE06": 8.7, "DD-r²SCAN": 9.2, "HISS": 9.6, "r²SCAN": 8.0}}, {"charge": 1, "net_spin_μB": 1, "structure_in_HSE06": "One V lies on a 4-fold site of Al, with 4 N at 1.86 to 1.91 Å.", "relaxation_energy_eV": {"HSE06": 0.8, "DD-r²SCAN": 0.85, "HISS": 0.9, "r²SCAN": 0.73}, "phonon_energy_meV": {"HSE06": 81, "DD-r²SCAN": 82, "HISS": 83, "r²SCAN": 79}, "Huang_Rhys_factor": {"HSE06": 9.2, "DD-r²SCAN": 9.7, "HISS": 10.0, "r²SCAN": 8.5}}], "electron_capture": {"reaction": "V_Al(+2) + e⁻ → V_Al(+1)", "centre": "attractive", "energy_released_eV": {"HSE06": 4.25, "DD-r²SCAN": 5.01, "HISS": 5.25, "r²SCAN": 3.74}, "barrier_rests_on_an_extended_curve_in": "HSE06 and HISS", "barrier_on_the_curves_eV": {"HSE06": "over 2.5", "DD-r²SCAN": "over 2.5", "HISS": "over 2.5", "r²SCAN": "over 2.5"}, "Marcus's_barrier_eV": {"HSE06": "over 2.5", "DD-r²SCAN": "over 2.5", "HISS": "over 2.5", "r²SCAN": "over 2.5"}, "emitted_light_eV": {"HSE06": 3.45, "DD-r²SCAN": 4.16, "HISS": 4.36, "r²SCAN": 3.01}, "its_width_at_0_K_eV": {"HSE06": 0.64, "DD-r²SCAN": 0.66, "HISS": 0.68, "r²SCAN": 0.61}, "absorbed_light_that_frees_the_carrier_eV": {"HSE06": 5.03, "DD-r²SCAN": 5.83, "HISS": 6.12, "r²SCAN": 4.44}, "doubts_on_the_cross_section": "In HSE06 the capture releases over three times its relaxation energy, where one vibration gives far too little, and other routes usually take over. The coupling along the line is very weak, as it is where symmetry forbids it, so other vibrations, or a band just past the edge, may carry the capture. An attractive centre often captures much faster through its hydrogen-like states.", "direct_multiphonon_cross_section_at_300_K_cm²": {"HSE06": "under 1e-24", "DD-r²SCAN": "under 1e-24", "HISS": "under 1e-24", "r²SCAN": "under 1e-24"}, "in_HSE06": {"coupling_eV_per_u½Å": 0.0001, "coupling_taken_at": "V_Al(+1)", "Sommerfeld_factor_at_300_K": 22.0}}, "hole_capture": {"reaction": "V_Al(+1) + h⁺ → V_Al(+2)", "centre": "repulsive", "energy_released_eV": {"HSE06": 1.34, "DD-r²SCAN": 1.64, "HISS": 1.36, "r²SCAN": 1.17}, "barrier_on_the_curves_eV": {"HISS": 0.07, "r²SCAN": 0.08}, "Marcus's_barrier_eV": {"HSE06": 0.09, "DD-r²SCAN": 0.19, "HISS": 0.07, "r²SCAN": 0.07}, "emitted_light_eV": {"HSE06": 0.56, "DD-r²SCAN": 0.82, "HISS": 0.49, "r²SCAN": 0.46}, "its_width_at_0_K_eV": {"DD-r²SCAN": 0.63}, "absorbed_light_that_frees_the_carrier_eV": {"HSE06": 2.14, "DD-r²SCAN": 2.49, "HISS": 2.26, "r²SCAN": 1.89}, "doubts_on_the_cross_section": "The coupling along the line is very weak, as it is where symmetry forbids it, so other vibrations, or a band just past the edge, may carry the capture. The coupling is that of one of several orbitals of nearly the same energy, so the carrier's own may differ.", "direct_multiphonon_cross_section_at_300_K_cm²": {"HSE06": 3.5e-23, "DD-r²SCAN": 7.6e-24, "HISS": 5.8e-23, "r²SCAN": 5e-23}, "its_range_among_the_hybrids_in_decades": 0.9, "in_HSE06": {"coupling_eV_per_u½Å": 0.0003, "coupling_taken_at": "V_Al(+2)", "Sommerfeld_factor_at_300_K": 0.0011, "coefficient_at_300_K_cm³_per_s": 3.3e-16, "cross_section_cm²": {"150 K": 4.2e-24, "450 K": 1.1e-22}, "its_activation_energy_near_300_K_eV": 0.07}}, "agreement_between_methods": {"the_level_lies": {"in the gap's lower half": "HSE06, DD-r²SCAN, HISS and r²SCAN"}, "the_lower_barrier_on_the_curves_is": {"the hole's": "HSE06, DD-r²SCAN, HISS and r²SCAN"}, "the_electron's_capture_is": {"inverted": "HSE06, DD-r²SCAN, HISS and r²SCAN"}, "the_hole's_capture_is": {"inverted": "HSE06, DD-r²SCAN, HISS and r²SCAN"}, "range_of_λ_among_the_hybrids_as_percent_of_its_mean": 11}, "atoms_in_HSE06": {"orbital_that_takes_the_carrier": "By Löwdin's projections at x = 0.5 and one k-point, which can make like atoms differ, it has 75% on V1 (mostly d), and 0% on the half of the atoms that is furthest from the defect.", "bonds_and_near_distances_that_change_most_Å_from_+2_to_+1": ["N2–V1 1.810 → 1.906", "N4–V1 1.811 → 1.883", "N3–V1 1.810 → 1.883", "Al1–N4 1.995 → 1.933", "Al2–N3 1.994 → 1.933", "Al3–N2 1.981 → 1.923"], "columns": "atom | place at x = 0, in Å from the defect's middle | move to x = 1, in Å | moments at x = 0 and 1, in μB | Bader charges likewise", "nearest_atoms": ["V1 | 0.00 0.00 0.00 | 0.00 -0.01 -0.03 | 0.00 0.91 | 2.08 1.95", "N1 | 0.00 -1.73 -0.55 | 0.00 -0.08 0.00 | 0.00 0.00 | -2.02 -2.15", "N2 | 0.00 0.00 1.81 | 0.00 -0.01 0.07 | 0.00 0.01 | -2.01 -2.18", "N3 | -1.50 0.86 -0.55 | -0.05 0.05 -0.03 | 0.00 0.01 | -2.02 -2.17", "N4 | 1.50 0.86 -0.55 | 0.05 0.05 -0.03 | 0.00 0.01 | -2.02 -2.17", "Al1 | 1.55 0.90 -2.54 | 0.01 0.01 0.03 | 0.00 0.01 | 2.48 2.48", "Al2 | -1.55 0.90 -2.54 | -0.01 0.01 0.03 | 0.00 0.01 | 2.48 2.48", "Al3 | 0.00 -1.85 2.52 | 0.00 0.03 0.00 | 0.00 0.00 | 2.48 2.48"]}, "curves_in_HSE06": {"columns": "x | Q in u½Å | the cell's energy in eV above its own minimum, of V_Al(+2) | of V_Al(+1). Brackets mark a point that the curve leaves out, as one charge's electrons are changing their state there or before it, and a dash one that wasn't obtained.", "points": ["-1.94 | -1.67 | 2.615 | –", "-1.45 | -1.25 | 1.413 | (3.776)", "-0.97 | -0.83 | 0.612 | 2.424", "-0.48 | -0.42 | 0.148 | 1.349", "0.00 | 0.00 | 0.000 | 0.603", "0.25 | 0.22 | 0.038 | 0.336", "0.50 | 0.43 | 0.150 | 0.148", "0.75 | 0.65 | 0.332 | 0.037", "1.00 | 0.86 | 0.581 | 0.000", "1.49 | 1.28 | 1.250 | 0.136", "2.03 | 1.75 | 2.255 | 0.593", "2.59 | 2.23 | 3.566 | 1.392", "3.19 | 2.75 | 5.235 | 2.592"]}, "host_crystal": {"primitive_cell_Å": ["3.1071 0.0000 0.0000", "-1.5536 2.6908 0.0000", "0.0000 0.0000 4.9789"], "supercell_matrix": [[-4, 0, 0], [1, -2, 2], [2, 5, 0]], "nearest_image_Å": 12.4, "means_over_directions_in_r²SCAN": {"optical_permittivity": 4.24, "static_permittivity": 8.23, "mean_longitudinal_optical_phonon_meV": 113}, "masses_of_one_band_and_valley_in_HSE06": {"electron": {"density_of_states": 0.3, "harmonic_mean": 0.3}, "hole": {"density_of_states": 1.6, "harmonic_mean": 0.64}}}, "run_times": ["HSE06 relaxation and search for lower electronic states in our DFT code, 3 runs (160 atoms): 16 to 25 s each on one H100.", "HSE06 in our DFT code: both charges' relaxations, the points of both curves, and the searches for lower electronic states (160 atoms): 144 s on one H100.", "HSE06 relaxation of the perfect supercell, and band edges in the primitive cell, in our DFT code (160 atoms): 16 s on one H200.", "HSE06 electron–phonon couplings with the band edges in our DFT code (160 atoms): 94 s on one H100.", "DD-r²SCAN in our DFT code: both charges' relaxations, the points of both curves, and the searches for lower electronic states (160 atoms): 171 s on one H100.", "DD-r²SCAN relaxation of the perfect supercell, and band edges in the primitive cell, in our DFT code (160 atoms): 17 s on one H200.", "HISS in our DFT code: both charges' relaxations, the points of both curves, and the searches for lower electronic states (160 atoms): 201 s on one H100.", "HISS relaxation of the perfect supercell, and band edges in the primitive cell, in our DFT code (160 atoms): 34 s on one H200.", "r²SCAN in our DFT code: both charges' relaxations, the points of both curves, and the searches for lower electronic states (160 atoms): 574 s on 32 vCPUs (AMD EPYC 9755).", "r²SCAN relaxation of the perfect supercell, and band edges in the primitive cell, in our DFT code (160 atoms): 12 s on one H200."]}